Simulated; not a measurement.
{"material": "amorphous SiO₂/largely crystalline HfO₂ with an oxide layer of 50% Mg and 50% Sc", "family": "dipole layers between amorphous silica and largely crystalline hafnia", "design": {"dopant": "Sc", "codopant": "Mg", "share": 50}, "added_cations_1e14_per_cm2": {"Mg": 3.63, "Sc": 3.63}, "method": "Learned potentials made this structure. NEP89 quenched the two films, and PET-MAD relaxed them, and then, with every mass set to 25 u, melted the middle of the stack at 5000 K, held it at 3200 K for 4.5 ps, cooled it to 1400 K in 9 ps and then to 100 K, and relaxed it. r²SCAN at 500 eV (PAW, Γ point, dipole correction) then relaxed it for up to 12 steps, towards 0.12 eV/Å. Atoms tagged 0 stayed where the potentials put them, and those tagged 2 moved as one body. The undoped stacks' and crystalline oxides' values were calculated beforehand in the DFT code, with the same PAW files. A threshold shift is the vacuum step of a blank, which is the same stack with a layer of HfO₂, less this stack's.", "check_against_measurements": "This method missed its check: for six elements, differences between mean shifts were 0.32 V off, where 0.25 was allowed and predicting no change gives 0.44. That supports a large change's direction, and not its size. The other quantities are unchecked. Measured with Sc alone, in other stacks: −0.05 V for a whole film of its oxide, with fixed charge taken out (Adachi et al., ECS Transactions 11(4), 157, 2007).", "limits": "There is no silicon channel, gate metal or fixed charge, and the layer was put at the interface by hand. The potentials have no explicit long-range electrostatics. PET-MAD's energies favour large dipoles more than r²SCAN's do, so it probably exaggerates differences between layers. The slab's free faces can set its gap. The melt's height is fixed by an assumed volume for each oxide, which the added thickness mostly repeats.", "note": "This is one small glass. Its step scatters from glass to glass by 0.6 to 1.2 V, depending on the layer, so only the mean of many is a prediction. A state's shares are as the DFT code divides it among the atoms, and another division would give other shares.", "zero_of_the_shifts": "The blank only adds HfO₂ to HfO₂, which should shift nothing, yet its vacuum step lies 0.26 ± 0.05 V from that of the stack with no layer, for an unknown cause. So the zero of these shifts is unsure by about that much, and those from the blank were mostly more negative than the measured ones.", "threshold_shift_of_all_cells_V": {"mean": -0.277, "standard_error": 0.072, "cells": 128, "mean_from_the_stack_with_no_layer": -0.012}, "r2SCAN": {"vacuum_step_hafnia_less_silica_eV": -1.251, "slab_gap_eV": 4.44, "highest_filled_state_shares": {"O": 0.94, "Si": 0.04, "Hf": 0.0, "Mg": 0.01, "Sc": 0.01}, "lowest_empty_state_shares": {"O": 0.45, "Si": 0.01, "Hf": 0.47, "Mg": 0.02, "Sc": 0.05}, "threshold_shift_V": 0.483, "largest_force_left_eV_per_angstrom": 0.115, "dopants": {"Mg": {"effective_coordination_number": 4.31, "oxygen_bond_angstrom": 2.037, "share_of_its_oxygens_on_Si": 0.76, "share_of_its_oxygens_on_Hf": 0.47}, "Sc": {"effective_coordination_number": 4.88, "oxygen_bond_angstrom": 2.069, "share_of_its_oxygens_on_Si": 0.5, "share_of_its_oxygens_on_Hf": 0.5}}, "Si_O_Si_bridges": 38, "oxygens_on_one_Si": 20, "O_O_bonds": 0}, "structure_from_the_learned_potentials": {"cell_angstrom": [10.5, 10.5, 28.0], "elements": "O Si Si O O Si Si O O Si O O O O O O Si Si O O O O O Si O O O O O Si O O Si Si Si O O O O O Si O Si O O Si O Si O O O O O O Si Si Si O Si O Si O O O O O Si Si Si O O O O O Hf O O O O O Hf O Hf O Hf O O O O Hf O O O O O Hf O Hf Hf O Hf O O Hf Hf O O O O Hf O O Hf O O Hf Hf O Hf Hf O Hf Hf O O O Hf O O O O Hf O Hf O O Hf Hf O O O O O O Mg Sc O Sc O O O O Sc O Sc Mg O O Mg O Mg O", "tags": "100010010110110111110011000011111010011100101100100110011100101100100111222212212121221211222221122221211212112212211212111111212112211222111111111111111111111111", "positions_angstrom": [[1.037, 2.705, 10.688], [0.858, 0.258, 6.493], [0.683, 7.931, 6.145], [0.767, 7.976, 7.776], [4.082, 2.336, 12.495], [5.648, 7.048, 6.4], [1.409, 3.101, 6.558], [2.165, 10.469, 16.579], [6.904, 7.275, 5.348], [3.814, 1.077, 11.526], [3.823, 8.115, 12.449], [8.52, 2.298, 8.021], [5.22, 0.161, 11.461], [5.913, 6.804, 12.554], [2.857, 6.079, 7.865], [3.5, 2.205, 15.79], [2.69, 0.83, 15.325], [6.584, 10.498, 10.59], [6.659, 4.406, 13.661], [1.985, 8.96, 9.984], [10.346, 3.455, 6.3], [1.143, 9.414, 5.611], [2.604, 0.139, 12.085], [7.097, 5.819, 13.017], [4.306, 6.373, 5.744], [8.108, 4.556, 6.799], [7.948, 8.412, 7.432], [8.141, 2.042, 5.548], [7.935, 9.923, 11.325], [7.739, 2.647, 9.388], [1.68, 4.569, 14.227], [4.424, 6.446, 10.275], [7.776, 7.921, 15.17], [8.178, 8.204, 5.812], [4.424, 6.698, 11.901], [1.36, 10.481, 8.016], [1.685, 6.778, 5.617], [3.335, 1.683, 10.044], [6.307, 9.418, 9.415], [1.942, 6.492, 10.635], [8.206, 0.493, 6.101], [6.148, 6.028, 7.548], [9.388, 9.2, 11.036], [6.993, 0.261, 7.196], [1.446, 1.297, 14.416], [4.27, 8.217, 17.062], [1.627, 2.932, 8.145], [8.802, 3.104, 6.624], [9.915, 9.505, 9.528], [5.395, 8.51, 7.129], [6.852, 3.969, 9.05], [8.849, 2.919, 10.533], [7.858, 5.452, 11.652], [9.749, 0.4, 6.615], [2.838, 5.842, 6.271], [2.301, 2.863, 9.621], [8.996, 6.026, 10.679], [10.268, 5.001, 11.197], [6.639, 9.308, 7.865], [1.596, 1.596, 5.925], [10.165, 3.338, 11.329], [2.412, 4.269, 5.985], [9.331, 7.543, 11.118], [6.838, 1.45, 9.934], [9.667, 7.594, 5.622], [8.064, 9.692, 5.106], [3.007, 5.911, 9.55], [0.899, 9.18, 8.866], [7.376, 5.182, 8.116], [8.509, 5.896, 9.127], [10.24, 2.749, 12.824], [3.017, 4.292, 9.817], [4.428, 6.548, 21.082], [4.097, 8.297, 22.893], [2.949, 10.048, 22.467], [6.906, 4.798, 22.847], [10.262, 9.993, 17.486], [9.35, 8.301, 22.89], [6.949, 10.051, 20.887], [0.274, 6.481, 17.018], [0.285, 1.298, 21.361], [0.523, 4.796, 19.136], [5.542, 4.797, 21.369], [3.899, 7.916, 15.484], [2.952, 3.047, 22.465], [1.654, 4.803, 22.843], [7.508, 7.426, 16.716], [6.955, 6.542, 20.885], [8.745, 6.143, 18.548], [6.62, 10.005, 18.796], [4.425, 3.048, 21.074], [4.423, 10.05, 21.083], [9.676, 6.551, 21.077], [1.653, 1.298, 22.833], [9.35, 4.803, 22.894], [1.697, 10.11, 18.501], [2.978, 8.299, 18.092], [8.205, 6.548, 22.47], [5.54, 1.3, 21.372], [9.348, 1.294, 22.889], [8.203, 3.049, 22.475], [6.202, 2.157, 14.893], [1.7, 3.052, 20.881], [1.873, 2.861, 18.802], [4.462, 4.829, 17.357], [6.955, 3.048, 20.889], [8.88, 2.939, 18.565], [9.676, 3.052, 21.085], [9.608, 4.688, 15.385], [9.573, 4.66, 17.509], [9.669, 10.048, 21.072], [6.908, 8.298, 22.839], [2.92, 6.118, 14.768], [1.7, 10.045, 20.88], [1.704, 6.547, 20.881], [6.864, 3.005, 18.694], [9.532, 8.08, 17.558], [4.094, 1.302, 22.893], [6.861, 6.783, 18.68], [2.952, 6.547, 22.468], [5.09, 6.8, 17.48], [5.254, 1.187, 16.282], [1.728, 6.406, 18.548], [9.377, 8.258, 15.43], [3.678, 5.516, 12.774], [3.084, 4.536, 18.788], [0.29, 4.802, 21.366], [0.639, 2.986, 17.092], [1.656, 8.3, 22.837], [7.515, 4.213, 16.964], [0.594, 8.146, 19.094], [8.203, 10.047, 22.469], [6.906, 1.302, 22.848], [9.547, 1.384, 17.409], [5.184, 9.649, 17.198], [4.096, 4.794, 22.888], [0.289, 8.302, 21.362], [5.538, 8.299, 21.369], [8.123, 8.687, 18.851], [5.86, 1.307, 19.337], [2.69, 5.869, 16.782], [5.948, 4.87, 19.095], [6.698, 8.917, 14.601], [5.264, 2.912, 17.409], [10.288, 6.552, 14.809], [1.922, 8.612, 11.857], [9.228, 2.064, 15.561], [7.82, 3.472, 15.168], [7.461, 0.93, 17.45], [1.379, 7.055, 13.609], [5.655, 8.31, 19.343], [0.011, 9.694, 12.096], [0.476, 3.123, 14.884], [0.418, 1.28, 19.174], [4.8, 3.385, 13.956], [4.858, 8.973, 14.007], [4.081, 0.11, 14.792], [8.03, 6.638, 14.086], [0.85, 0.948, 12.593], [4.473, 4.852, 15.317], [1.619, 5.471, 12.294], [2.925, 1.227, 18.747]]}, "structure_after_r2SCAN": {"cell_angstrom": [10.5, 10.5, 28.0], "elements": "O Si Si O O Si Si O O Si O O O O O O Si Si O O O O O Si O O O O O Si O O Si Si Si O O O O O Si O Si O O Si O Si O O O O O O Si Si Si O Si O Si O O O O O Si Si Si O O O O O Hf O O O O O Hf O Hf O Hf O O O O Hf O O O O O Hf O Hf Hf O Hf O O Hf Hf O O O O Hf O O Hf O O Hf Hf O Hf Hf O Hf Hf O O O Hf O O O O Hf O Hf O O Hf Hf O O O O O O Mg Sc O Sc O O O O Sc O Sc Mg O O Mg O Mg O", "tags": "100010010110110111110011000011111010011100101100100110011100101100100111222212212121221211222221122221211212112212211212111111212112211222111111111111111111111111", "positions_angstrom": [[1.037, 2.663, 10.659], [0.858, 0.258, 6.493], [0.683, 7.931, 6.145], [0.767, 7.976, 7.776], [3.978, 2.392, 12.335], [5.648, 7.048, 6.4], [1.409, 3.101, 6.558], [2.083, 10.547, 16.311], [6.904, 7.275, 5.348], [3.764, 1.072, 11.451], [3.769, 8.124, 12.33], [8.52, 2.298, 8.021], [5.181, 0.159, 11.457], [5.923, 6.887, 12.26], [2.857, 6.079, 7.865], [3.381, 2.332, 15.559], [2.607, 0.946, 15.087], [6.545, 10.5, 10.576], [6.535, 4.507, 13.427], [1.985, 8.965, 9.971], [10.346, 3.455, 6.3], [1.143, 9.414, 5.611], [2.56, 0.154, 12.028], [7.05, 5.892, 12.802], [4.306, 6.373, 5.744], [8.108, 4.556, 6.799], [7.948, 8.412, 7.432], [8.141, 2.042, 5.548], [7.905, 9.926, 11.281], [7.707, 2.629, 9.365], [1.634, 4.657, 14.009], [4.394, 6.477, 10.13], [7.683, 8.055, 14.882], [8.178, 8.204, 5.812], [4.398, 6.747, 11.737], [1.36, 10.481, 8.016], [1.685, 6.778, 5.617], [3.329, 1.625, 9.936], [6.271, 9.418, 9.405], [1.894, 6.494, 10.525], [8.206, 0.493, 6.101], [6.148, 6.028, 7.548], [9.359, 9.222, 10.983], [6.993, 0.261, 7.196], [1.352, 1.402, 14.207], [4.15, 8.33, 16.808], [1.627, 2.932, 8.145], [8.802, 3.104, 6.624], [9.898, 9.523, 9.484], [5.395, 8.51, 7.129], [6.852, 3.969, 9.05], [8.834, 2.88, 10.481], [7.91, 5.44, 11.528], [9.749, 0.4, 6.615], [2.838, 5.842, 6.271], [2.314, 2.842, 9.599], [9.035, 6.058, 10.576], [10.291, 5.003, 11.02], [6.639, 9.308, 7.865], [1.596, 1.596, 5.925], [10.151, 3.358, 11.216], [2.412, 4.269, 5.985], [9.346, 7.561, 11.065], [6.782, 1.454, 9.916], [9.667, 7.594, 5.622], [8.064, 9.692, 5.106], [2.978, 5.89, 9.5], [0.899, 9.18, 8.866], [7.376, 5.182, 8.116], [8.53, 5.934, 9.041], [10.15, 2.826, 12.717], [3.016, 4.272, 9.824], [4.256, 6.645, 20.755], [3.926, 8.394, 22.566], [2.777, 10.145, 22.14], [6.734, 4.895, 22.52], [10.142, 10.09, 17.186], [9.179, 8.398, 22.563], [6.777, 10.148, 20.56], [0.136, 6.585, 16.712], [0.113, 1.395, 21.034], [0.364, 4.894, 18.828], [5.37, 4.894, 21.042], [3.789, 8.055, 15.225], [2.78, 3.144, 22.138], [1.482, 4.9, 22.516], [7.372, 7.582, 16.419], [6.783, 6.639, 20.558], [8.606, 6.248, 18.221], [6.492, 10.095, 18.485], [4.253, 3.145, 20.747], [4.252, 10.148, 20.756], [9.504, 6.648, 20.75], [1.481, 1.395, 22.506], [9.178, 4.9, 22.566], [1.56, 10.202, 18.208], [2.848, 8.394, 17.827], [8.033, 6.645, 22.143], [5.368, 1.397, 21.045], [9.176, 1.391, 22.562], [8.031, 3.146, 22.148], [6.084, 2.271, 14.634], [1.528, 3.149, 20.554], [1.73, 2.955, 18.498], [4.339, 4.933, 17.114], [6.783, 3.145, 20.562], [8.747, 3.029, 18.269], [9.504, 3.149, 20.758], [9.506, 4.766, 15.097], [9.428, 4.751, 17.206], [9.498, 10.145, 20.745], [6.737, 8.395, 22.512], [2.86, 6.257, 14.548], [1.528, 10.142, 20.553], [1.532, 6.644, 20.554], [6.741, 3.093, 18.388], [9.402, 8.186, 17.261], [3.922, 1.399, 22.566], [6.732, 6.893, 18.376], [2.78, 6.644, 22.141], [4.968, 6.905, 17.188], [5.16, 1.307, 16.028], [1.572, 6.506, 18.253], [9.28, 8.384, 15.145], [3.672, 5.554, 12.602], [2.931, 4.627, 18.51], [0.119, 4.899, 21.039], [0.505, 3.084, 16.806], [1.484, 8.397, 22.51], [7.407, 4.283, 16.644], [0.439, 8.238, 18.796], [8.031, 10.144, 22.142], [6.734, 1.399, 22.521], [9.405, 1.472, 17.103], [5.066, 9.747, 16.908], [3.924, 4.891, 22.561], [0.117, 8.398, 21.035], [5.366, 8.396, 21.042], [7.99, 8.781, 18.563], [5.71, 1.395, 19.006], [2.566, 5.989, 16.517], [5.821, 4.969, 18.777], [6.627, 9.047, 14.28], [5.141, 3.036, 17.124], [10.173, 6.642, 14.562], [1.846, 8.644, 11.844], [9.123, 2.13, 15.274], [7.739, 3.526, 14.85], [7.321, 1.03, 17.138], [1.294, 7.131, 13.395], [5.502, 8.418, 19.021], [-0.035, 9.74, 12.035], [0.414, 3.228, 14.666], [0.266, 1.383, 18.861], [4.68, 3.532, 13.73], [4.782, 9.136, 13.757], [4.005, 0.25, 14.554], [7.949, 6.726, 13.872], [0.783, 1.01, 12.422], [4.388, 4.99, 15.098], [1.588, 5.477, 12.14], [2.776, 1.322, 18.477]]}, "run_times": ["melt and quench of 2 cells with the learned potential PET-MAD, 64 runs (162 atoms): 2,001 to 4,975 s each on 4 vCPUs (AMD EPYC, Intel Xeon).", "r²SCAN relaxation, 128 runs (162 atoms): 108 to 693 s each on 16 vCPUs (AMD EPYC, Intel Xeon).", "HSE06 single point, 4 runs (162 atoms): 415 to 692 s each on 16 vCPUs (AMD EPYC)."]}